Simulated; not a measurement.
{"formula": "CsMg2In2Cl7", "space_group": "R32", "property": "Bader charges", "method": {"name": "r²SCAN+rVV10, with Bader's analysis of the density", "program": "our DFT code", "known_error": "In our tests on over 100 crystals, our DFT code's and VASP's mean charges of an element differed by 0.01 e in the median, and by about 0.3 e at most, in perchlorates, where our DFT code's match a calculation with all the electrons."}, "notes": ["Sites are numbered by element in the order of the structure's list, and are given only where an element's atoms differ by 0.05 e or more.", "A Bader charge is not an oxidation state: in a salt it's usually smaller, and in an alloy it also counts how the atoms share the space.", "Our own script averages the atoms' charges, and gives any maximum of the density on a bond between two like atoms of a non-metal or metalloid to those atoms.", "The remaining notes are on the crystal's structure and ground state.", "The gap of a halide in r²SCAN+rVV10 is typically 25 to 35% too narrow, by our tests."], "structure": {"cell": {"a": 6.976, "c": 30.487}, "sites": [["Cs", "3a", 0, 0, 0], ["Mg", "6c", 0, 0, 0.4226], ["In", "6c", 0, 0, 0.2023], ["Cl", "3b", 0, 0, 0.5], ["Cl", "18f", 0.0135, 0.3989, 0.9315]], "relaxed_in": "r²SCAN+rVV10", "starting_structure": "a calculated one from the Alexandria database"}, "values": {"mean_charges_e": {"Cs": 0.89, "Mg": 1.72, "In": 0.73, "Cl": -0.83}, "charges_of_unlike_sites_e": {"Cl1": -0.9, "Cl2": -0.82}, "mean_basin_volumes_Å3": {"Cs": 39.8, "Mg": 6.0, "In": 40.7, "Cl": 37.8}}, "ground_state": {"method": "r²SCAN+rVV10", "program": "our DFT code", "energy_above_hull_meV_per_atom": 120, "magnetic_order": "none"}, "notes_on_the_results": {"notes": ["The basins leave out 7% of the cell, where the density is under 0.001 electrons per bohr³."]}, "run_times": {"this_property": ["Our DFT code, r²SCAN+rVV10 single point with Bader charges (12 atoms, 108 k-points): 53 s on 4 vCPUs (Intel Xeon)."]}}